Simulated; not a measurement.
{"formula": "Ni3Ge2", "space_group": "Cmcm", "property": "plasma frequency and Fermi velocity", "method": {"name": "r²SCAN", "program": "The DFT code and BoltzTraP2 26.3.1", "known_error": "In our tests on 28 metals, its plasma frequencies missed the measured ones by 13% in the median and were mostly too high, most of all in the magnets Fe and FeSn, at 1.7 and 2.6 times the measured."}, "notes": ["BoltzTraP2 interpolated the bands from 740 irreducible k-points. The sums over the Fermi surface are at 300 K, without spin–orbit coupling. The plasma frequency is Drude's, unscreened. All electrons are taken to have one mean free path λ, which isn't calculated. Correlations that make electrons heavier are left out."], "caution": "The crystal's structure or ground state is in some doubt; see the notes after the results.", "structure": {"cell": {"a": 3.237, "b": 11.33, "c": 6.972}, "sites": [["Ni", "4c", 0, 0.4699, 0.25], ["Ni", "8f", 0, 0.3422, 0.5574], ["Ge", "4a", 0, 0, 0], ["Ge", "4c", 0, 0.2572, 0.25]], "relaxed_in": "r²SCAN", "starting_structure": "a calculated one from the Open Quantum Materials Database"}, "values": {"plasma_frequency_eV": 5.38, "rms_fermi_velocity_1e5_m_per_s": 6.12, "resistivity_times_mean_free_path_1e-16_ohm_m2": 10.8, "lowest_plasma_frequency_eV": 4.46, "highest_plasma_frequency_eV": 6.79, "resistivity_times_mean_free_path_along_best_axis_1e-16_ohm_m2": 7.46, "resistivity_times_mean_free_path_along_worst_axis_1e-16_ohm_m2": 14.3}, "ground_state": {"method": "r²SCAN", "program": "dft", "energy_above_hull_meV_per_atom": 44, "magnetic_order": "none"}, "notes_on_the_results": {"notes": ["The plasma frequency is 6.79 eV along a, 4.57 along b and 4.46 along c, with a root mean square of 5.38. On their own k-mesh, these sums have 0.38 states per eV and atom at the Fermi level.", "The resistivity times λ is 7.46 × 10⁻¹⁶ Ω m² along a, 13.7 along b and 14.3 along c, with a harmonic mean of 10.8.", "The remaining notes are on the crystal's structure and ground state.", "The crystal lies 44 meV per atom above another structure of this formula, one built by analogy with a form of Ni₃Sn₂, in space group Pnma."]}, "run_times": {"this_property": ["r²SCAN single point with band energies, 5 runs (10 atoms, 400 k-points): from 9 s (bands at 120 k-points) to 26 s (bands at 320 k-points) on 16 vCPUs (AMD EPYC), summing to 81 s.", "BoltzTraP2, band interpolation and Boltzmann transport, 3 runs (10 atoms): from 7 s (6 bands, 120 irreducible k-points) to 10 s (8 bands, 740 irreducible k-points) on 4 vCPUs (AMD EPYC), summing to 26 s.", "Together these used 23 vCPU-minutes."]}}